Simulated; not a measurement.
{"formula": "NbCoRuSn", "space_group": "F-43m", "property": "refractive index and optical absorption", "method": {"name": "r²SCAN by independent particles, moved to HSE06's gap, without excitons, local fields, phonons or spin–orbit coupling", "program": "dft", "known_error": "We have no test on magnets, and in our tests on 54 other crystals with direct gaps over 1.2 eV, it missed the refractive index measured below the gap by 3% on average."}, "notes": ["In a magnet one shift for all transitions is crude, and those within an ion's own shell, which colour many such crystals, are missing.", "Spin–orbit coupling, which is left out, may change the gap and this spectrum.", "HSE06 can open a false gap in a magnetic chalcogenide, pnictide or intermetallic compound of V, Cr, Fe, Co or Ni that is really a metal, or make a real gap far too wide: in one of our tests three times the measured one.", "The onsets share the error of HSE06's gap. In our tests on 44 magnetic insulators of 3d metals, HSE06 missed the measured gap, mostly an edge of absorption, by 0.7 eV on average, and was usually too wide.", "Coordinates of k are in the reciprocal axes of the conventional cell.", "The remaining notes are on the crystal's structure and ground state.", "r²SCAN puts the magnetic metals Cr, Fe and Co too low in energy beside many of their compounds, so one that has been made can seem unstable, most of all where that element is among its competing phases.", "r²SCAN can choose the wrong magnetic order, or give one to a crystal that really has none."], "caution": "Some of these results are doubtful; see the notes after them.", "values": {"refractive_index_at_long_wavelengths": 4.74, "electronic_permittivity": 22.4, "refractive_index_at_589_nm": 6.38, "abbe_number": null, "onset_of_direct_absorption_at_1_per_μm_eV": 1.59, "onset_above_band_gap_eV": 0.98, "onset_of_direct_absorption_at_10_per_μm_eV": 1.68, "direct_absorption_at_589_nm_per_μm": 33, "efficiency_of_an_ideal_solar_cell_0.5_μm_thick_by_direct_absorption_percent": 7.6}, "structure": {"cell": {"a": 6.287}, "sites": [["Nb", "4a", 0, 0, 0], ["Co", "4c", 0.25, 0.25, 0.25], ["Ru", "4d", 0.75, 0.75, 0.75], ["Sn", "4b", 0.5, 0.5, 0.5]], "relaxed_in": "r²SCAN", "starting_structure": "a calculated one from the Open Quantum Materials Database"}, "ground_state": {"method": "r²SCAN", "program": "dft", "energy_above_hull_meV_per_atom": 30, "magnetic_order": "ferromagnetic"}, "notes_on_the_results": {"notes": ["Every transition is moved up by 0.59 eV, which makes the least direct gap 1.59 eV, as in HSE06. The band gap in HSE06 is 0.62 eV, and without phonons nothing is absorbed between the two.", "The transition across r²SCAN's least direct gap, at a point near k = (0.67, 0.67, 0), is weak: its Kane energy 2|p|²/m is 0.18 eV, as a mean over polarisations. The first transition at that point whose mean Kane energy is 1 eV or more lies 1.07 eV higher. But absorption is strong just above that gap, so the transition across the least direct gap doesn't describe the edge.", "Up to 9 eV, the mean ε₂, smoothed by 0.1 eV, has peaks of 30 at 2.3 eV, 38 at 3.3 eV and 7.5 at 7.7 eV.", "Light of 589 nm lies above the direct gap, so the index there is the real part of a complex one, which we haven't tested and which can change fast with the wavelength. The index doesn't rise from 656 nm to 486, where it is 6.27 and 4.91, so it has no Abbe number.", "Sunlight (AM1.5G) offers 61.7 mA/cm² above the band gap of 0.62 eV, of which a film 500 nm thick on a mirror, with no reflection at its front, absorbs 25.7 by direct transitions. With only the radiative loss of a perfect absorber with that gap, a film's efficiency would be 7.6%. With so indirect a gap a real film also absorbs with a phonon's help, as silicon does, and could be far more efficient.", "The remaining notes are on the crystal's structure and ground state.", "Calculated moments can open a gap as narrow as this crystal's in one that is really a metal, as r²SCAN's do in TaSe₂, though a real gap may also be wider."]}, "run_times": {"this_property": ["HSE06 single point with band energies (4 atoms, 5×5×5 k-mesh, bands at 5 k-points, spin-polarised): 14 s on 16 vCPUs (AMD EPYC).", "HSE06 single point (4 atoms, 5×5×5 k-mesh, spin-polarised): 11 s on 16 vCPUs (AMD EPYC).", "r²SCAN single point with independent-particle optics (4 atoms, 9×9×9 k-mesh, 60 bands, k·p interpolation between the k-points, spin-polarised): 48 s on 4 vCPUs (Intel Xeon).", "r²SCAN single point with independent-particle optics (4 atoms, 9×9×9 k-mesh, 1 k-point for the optics, 22 empty bands, spin-polarised): 30 s on 4 vCPUs (Intel Xeon).", "Together these used 12 vCPU-minutes."]}}